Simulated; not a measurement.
{"formula": "Cu2NpRuO8", "space_group": "Cmmm", "property": "orbital make-up of the electronic states", "method": {"name": "r²SCAN+U (U = 3 eV on Cu), with Löwdin's projections of the states", "program": "our DFT code", "known_error": "In our tests on eleven compounds of Cr to Ni, VASP's U, which acts on other orbitals than our DFT code's, gave the d states 1 to 9 points more of the valence edge, in one made the lowest empty state another band's, and moved the d states' centre up by up to 0.4 eV and the anion's p down by up to 0.6 in the five where those were compared, while another choice of orbitals often changes a share by 10 to 60% of itself."}, "notes": ["Our DFT code projects the states on free atoms' orbitals, made orthogonal by Löwdin's method, and our own script averages over energy, so counts and shares are approximate.", "A shell's centre is the mean energy of the middle 80% of its filled states, over all its element's atoms, and its marks are the means around their 10% and 90% points. Its count includes its share of the bonds, so a formally empty shell has one too.", "What a shell has below the lowest energy that is counted, as in the 2s bands of N, O and F, is left out, so its count can be short.", "Energies are from the valence-band top, and states are counted down to −12 eV. A shell may have gaps between its marks, so its centre is a mean and needn't be a level. Weight in a distant band can pull a mark far out, and the centre too.", "The U lowers the filled states of the shell that it acts on and raises the empty ones, so these figures depend on its size.", "In reality the 5f states of Np are much changed by spin–orbit coupling and by correlation, which are left out, so their figures are only a rough guide.", "The shares of the highest filled and the lowest empty state are means over any states that are degenerate with them. Those within 0.3 eV can differ, since a flatter band nearby can outweigh that state.", "The rest of the states lies in shells that aren't named, such as most elements' outer s, or in no orbital, as between the atoms. Most metals' empty p shells aren't projected on, so their neighbours' counts and shares take in part of that weight.", "The d shell of Np is wide enough to take in part of the neighbours' states, so its weight in the filled states can be too high.", "The remaining notes are on the crystal's structure and ground state.", "A partly filled 5f shell has several states in r²SCAN, and a calculation can end in one that is up to 0.1 eV per atom above the lowest, with another gap and another ranking of the magnetic orders.", "The ground state's moments on neptunium are the spins alone, without the orbital moments that spin–orbit coupling brings. The real moments on neptunium, and their order, may be quite different, or they may vanish.", "r²SCAN puts the filled 5f levels of neptunium too high and the empty ones too low, so the real gap may be much wider than r²SCAN's, as it was by 1.5 to 2 eV in our tests of three dioxides.", "r²SCAN+U can choose the wrong magnetic order, or give one to a crystal that really has none.", "Where Cu is beyond divalent, the gap and the moments can be false: r²SCAN with a U gave both to LaCuO₃, whose films are paramagnetic metals (Wang et al., arXiv:2504.07369, 2025)."], "caution": "The crystal's structure or ground state is in some doubt; see the notes after the results.", "structure": {"cell": {"a": 6.487, "b": 6.441, "c": 6.417}, "sites": [["Cu", "4k", 0, 0, 0.2652], ["Np", "2b", 0.5, 0, 0], ["Ru", "2c", 0.5, 0, 0.5], ["O", "4g", 0.2062, 0, 0], ["O", "4h", 0.2259, 0, 0.5], ["O", "8n", 0, 0.295, 0.2665]], "relaxed_in": "r²SCAN+U (U = 3 eV on Cu)", "starting_structure": "a calculated one from the Alexandria database"}, "values": {"filled_shells": {"Cu 3d": {"electrons_per_atom": 9.1, "centre_eV": -3.84, "lower_mark_eV": -5.9, "upper_mark_eV": -1.6}, "Np 6d": {"electrons_per_atom": 1.5, "centre_eV": -4.35, "lower_mark_eV": -6.4, "upper_mark_eV": -2.3}, "Np 5f": {"electrons_per_atom": 3.7, "centre_eV": -1.78, "lower_mark_eV": -4.3, "upper_mark_eV": -0.2}, "Ru 4d": {"electrons_per_atom": 5.5, "centre_eV": -4.58, "lower_mark_eV": -7.0, "upper_mark_eV": -0.6}, "O 2p": {"electrons_per_atom": 4.7, "centre_eV": -3.44, "lower_mark_eV": -6.2, "upper_mark_eV": -1.2}}, "shares_within_0.3_eV_of_the_valence_band_top_percent": {"Np 5f": 50, "O 2p": 26, "Ru 4d": 16, "Cu 3d": 6, "the rest": 3}, "shares_within_0.3_eV_of_the_conduction_band_bottom_percent": {"O 2p": 45, "Ru 4d": 39, "Cu 3d": 8, "Np 5f": 3, "the rest": 4}, "shares_of_the_highest_filled_state_percent": {"O 2p": 46, "Ru 4d": 33, "Np 5f": 11, "Cu 3d": 5, "the rest": 5}, "shares_of_the_lowest_empty_state_percent": {"O 2p": 41, "Ru 4d": 39, "Cu 3d": 8, "Np 5f": 5, "the rest": 7}, "other_spins_edge_below_the_valence_band_top_eV": 0.1, "other_spins_edge_above_the_conduction_band_bottom_eV": 0.03, "top_and_bottom_have_opposite_spins": true}, "ground_state": {"method": "r²SCAN+U", "program": "our DFT code", "energy_above_hull_meV_per_atom": 32, "magnetic_order": "ferrimagnetic", "kind_of_order_is_decided_in_this_method": false}, "notes_on_the_results": {"notes": ["The remaining notes are on the crystal's structure and ground state.", "The magnetic order is undecided, since most of the net moment is that of Np spins, alone or in chains or layers, on which the other spins' couplings largely cancel, and no order was obtained that differs only in that these alternate.", "The electrons with a U may settle in several states, and this is the lowest that a search found in this cell."]}, "run_times": {"this_property": ["Our DFT code, r²SCAN+U single point with density of states (12 atoms, 245 k-points, 1,296-point k-mesh for the density of states, spin-polarised): 96 s on 16 vCPUs (Intel Xeon)."]}}